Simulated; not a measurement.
{"material": "amorphous SiO₂/largely crystalline HfO₂ with an oxide layer of 75% La and 25% Sm", "family": "dipole layers between amorphous silica and largely crystalline hafnia", "design": {"dopant": "La", "codopant": "Sm", "share": 25}, "added_cations_1e14_per_cm2": {"La": 5.44, "Sm": 1.81}, "method": "Learned potentials made this structure. NEP89 quenched the two films, and PET-MAD relaxed them, and then, with every mass set to 25 u, melted the middle of the stack at 5000 K, held it at 3200 K for 4.5 ps, cooled it to 1400 K in 9 ps and then to 100 K, and relaxed it. r²SCAN in our DFT code at 500 eV (PAW, Γ point, dipole correction) then relaxed it for up to 12 steps, towards 0.12 eV/Å. Atoms tagged 0 stayed where the potentials put them, and those tagged 2 moved as one body. The undoped stacks' and crystalline oxides' values were calculated beforehand in our DFT code, with the same PAW files. A threshold shift is the vacuum step of a blank, which is the same stack with a layer of HfO₂, less this stack's. The learned potential is poor for open 4f shells, so it melted Y in place of Sm, and only the DFT relaxation tells the two apart. There Sm is trivalent, with its 4f electrons held in the core, so their levels are left out of the gap.", "check_against_measurements": "This method missed its check: for six elements, differences between mean shifts were 0.32 V off, where 0.25 was allowed and predicting no change gives 0.44. That supports a large change's direction, and not its size. The other quantities are unchecked. No measured shift was compared for Sm.", "limits": "There is no silicon channel, gate metal or fixed charge, and the layer was put at the interface by hand. The potentials have no explicit long-range electrostatics. PET-MAD's energies favour large dipoles more than r²SCAN's do, so it probably exaggerates differences between layers. The slab's free faces can set its gap. The melt's height is fixed by an assumed volume for each oxide, which the added thickness mostly repeats.", "note": "This is one small glass. Its step scatters from glass to glass by 0.6 to 1.2 V, depending on the layer, so only the mean of many is a prediction. A state's shares are as our DFT code divides it among the atoms, and another division would give other shares.", "caution": "Some of these results are doubtful; see the notes after them.", "zero_of_the_shifts": "The blank only adds HfO₂ to HfO₂, which should shift nothing, yet its vacuum step lies 0.26 ± 0.05 V from that of the stack with no layer, for an unknown cause. So the zero of these shifts is unsure by about that much, and those from the blank were mostly more negative than the measured ones.", "threshold_shift_of_all_cells_V": {"mean": -0.629, "standard_error": 0.072, "cells": 127, "mean_from_the_stack_with_no_layer": -0.373}, "r2SCAN": {"vacuum_step_hafnia_less_silica_eV": 0.147, "slab_gap_eV": 2.949, "highest_filled_state_shares": {"O": 0.95, "Si": 0.0, "Hf": 0.04, "Sm": 0.0, "La": 0.0}, "lowest_empty_state_shares": {"O": 0.54, "Si": 0.46, "Hf": 0.0, "Sm": 0.0, "La": 0.0}, "threshold_shift_V": -1.376, "largest_force_left_eV_per_angstrom": 0.061, "dopants": {"La": {"effective_coordination_number": 5.41, "oxygen_bond_angstrom": 2.422, "share_of_its_oxygens_on_Si": 0.29, "share_of_its_oxygens_on_Hf": 0.67}, "Sm": {"effective_coordination_number": 4.93, "oxygen_bond_angstrom": 2.249, "share_of_its_oxygens_on_Si": 0.2, "share_of_its_oxygens_on_Hf": 0.7}}, "Si_O_Si_bridges": 43, "oxygens_on_one_Si": 9, "O_O_bonds": 0}, "structure_from_the_learned_potentials": {"cell_angstrom": [10.5, 10.5, 30.0], "elements": "O Si O O Si Si O O O O O Si O Si O Si O O Si O O O O Si Si O Si O Si O Si O O O Si Si O O Si O O O Si O Si O Si Si Si O O O Si Si O O O Si O O O O O O O Si O O O O O O O O O Hf Hf O O O O O O O O Hf O O O O O O O Hf O O O O O O Hf Hf O O O O Hf O Hf Hf O O O Hf Hf O O O O Hf O O O Hf O Hf O O O Hf Hf Hf O Hf O Hf O Hf Hf Hf Hf O O Hf Sm La O O O O La La Sm La O O O O La La O O O O", "tags": "10000011001001100010110110111100101010111001000100110000111000100000101021221112222212211222121221111221111112211112122111212222222222111122111111111111111111111111", "positions_angstrom": [[8.395, 9.515, 9.834], [5.124, 1.172, 6.436], [5.323, 3.706, 8.774], [8.865, 1.651, 6.139], [7.66, 2.62, 6.658], [10.136, 1.412, 7.109], [0.954, 2.026, 12.72], [3.954, 0.425, 10.556], [8.237, 4.099, 6.405], [4.528, 6.225, 8.78], [0.36, 8.077, 12.449], [8.641, 9.618, 8.266], [7.549, 8.554, 5.414], [1.513, 4.979, 15.288], [5.049, 0.988, 12.885], [0.167, 6.698, 8.8], [8.772, 8.165, 7.564], [3.753, 8.69, 9.241], [2.949, 10.008, 9.681], [9.89, 0.076, 7.987], [1.968, 4.441, 12.257], [3.555, 0.302, 15.54], [0.75, 8.021, 8.004], [9.665, 7.235, 11.778], [1.934, 8.373, 12.047], [2.434, 0.303, 8.3], [7.279, 8.76, 10.749], [8.187, 7.932, 11.796], [3.23, 5.398, 11.727], [3.391, 4.649, 10.249], [5.025, 7.752, 8.825], [9.002, 6.321, 5.596], [6.142, 1.767, 10.49], [10.246, 2.674, 8.138], [1.086, 3.214, 11.73], [6.013, 2.256, 8.971], [2.625, 9.092, 13.31], [3.163, 4.462, 7.377], [0.372, 3.102, 9.503], [4.493, 5.229, 12.687], [6.348, 9.833, 11.486], [3.552, 1.296, 6.056], [1.809, 5.321, 7.074], [2.654, 6.94, 11.601], [9.44, 5.14, 6.624], [1.423, 5.681, 8.627], [2.34, 0.419, 6.69], [9.326, 5.359, 14.002], [8.935, 7.883, 5.955], [7.305, 10.165, 7.541], [1.855, 9.397, 10.723], [8.047, 4.427, 14.33], [4.047, 4.688, 8.769], [1.264, 8.144, 6.455], [5.156, 1.198, 8.074], [0.493, 4.634, 6.354], [6.283, 7.845, 9.857], [5.351, 0.625, 11.381], [10.197, 3.736, 10.79], [9.471, 5.82, 8.101], [0.996, 1.225, 6.284], [10.416, 8.448, 5.551], [9.433, 5.786, 12.438], [2.024, 6.709, 6.208], [6.22, 2.295, 5.946], [6.49, 9.203, 6.493], [7.465, 2.416, 8.262], [5.609, 8.139, 7.349], [10.166, 7.028, 10.246], [2.268, 9.375, 6.168], [1.692, 2.574, 10.18], [5.518, 10.246, 5.758], [4.303, 5.054, 24.536], [2.889, 7.176, 18.71], [6.788, 10.303, 22.768], [8.263, 3.304, 24.155], [9.287, 6.826, 20.495], [8.173, 8.475, 20.113], [5.496, 5.136, 20.961], [1.538, 3.3, 22.769], [4.306, 8.552, 24.532], [6.785, 3.304, 22.772], [9.51, 3.312, 22.568], [4.306, 1.553, 24.533], [0.175, 8.544, 20.979], [5.673, 5.054, 23.063], [4.263, 10.305, 22.575], [5.917, 6.858, 18.823], [0.679, 5.312, 16.697], [1.538, 6.8, 22.772], [1.863, 1.548, 24.583], [9.558, 1.556, 24.521], [8.153, 5.194, 20.1], [0.424, 5.051, 23.054], [5.643, 10.196, 19.075], [7.117, 8.555, 24.584], [1.862, 5.048, 24.584], [2.943, 8.455, 20.884], [5.444, 8.5, 20.977], [8.057, 1.564, 20.631], [9.794, 6.969, 16.775], [0.428, 8.549, 23.052], [4.259, 6.806, 22.577], [0.029, 7.042, 18.869], [0.061, 10.039, 18.931], [5.071, 2.752, 14.775], [6.636, 1.557, 19.071], [8.123, 0.11, 18.504], [9.601, 10.212, 16.995], [0.428, 1.55, 23.051], [7.118, 1.552, 24.582], [2.885, 2.969, 19.093], [0.13, 1.523, 20.861], [9.177, 10.28, 20.41], [4.244, 3.557, 20.519], [1.863, 8.552, 24.583], [8.452, 5.527, 17.314], [6.787, 6.803, 22.773], [1.54, 10.301, 22.766], [1.577, 8.579, 19.424], [0.082, 5.052, 20.922], [0.319, 1.35, 16.955], [9.556, 5.056, 24.528], [9.208, 3.35, 20.345], [9.558, 8.552, 24.524], [8.264, 6.802, 24.156], [4.258, 3.309, 22.578], [9.511, 6.804, 22.567], [7.116, 5.053, 24.586], [3.008, 3.299, 24.162], [8.264, 10.302, 24.153], [5.675, 1.553, 23.061], [9.514, 10.304, 22.567], [3.01, 10.3, 24.159], [5.128, 1.559, 20.807], [6.828, 5.03, 18.35], [5.528, 3.445, 18.974], [4.295, 6.848, 20.382], [3.01, 6.799, 24.162], [5.676, 8.554, 23.061], [6.691, 8.683, 18.203], [5.756, 4.802, 16.61], [7.957, 3.111, 18.517], [4.25, 10.088, 20.502], [5.835, 4.639, 14.377], [4.25, 2.973, 16.923], [8.428, 8.42, 17.129], [2.317, 6.32, 14.938], [9.383, 6.718, 14.861], [2.723, 10.309, 19.158], [3.0, 1.631, 13.883], [1.502, 5.095, 18.957], [1.252, 1.486, 18.94], [6.121, 0.372, 15.249], [10.468, 3.32, 18.802], [3.06, 5.203, 20.59], [0.556, 8.703, 16.539], [0.162, 4.472, 14.403], [2.807, 8.567, 15.576], [9.328, 3.092, 16.519], [5.695, 8.926, 16.54], [5.993, 1.536, 17.164], [8.472, 0.805, 15.769], [2.391, 3.633, 15.484]]}, "structure_after_r2SCAN": {"cell_angstrom": [10.5, 10.5, 30.0], "elements": "O Si O O Si Si O O O O O Si O Si O Si O O Si O O O O Si Si O Si O Si O Si O O O Si Si O O Si O O O Si O Si O Si Si Si O O O Si Si O O O Si O O O O O O O Si O O O O O O O O O Hf Hf O O O O O O O O Hf O O O O O O O Hf O O O O O O Hf Hf O O O O Hf O Hf Hf O O O Hf Hf O O O O Hf O O O Hf O Hf O O O Hf Hf Hf O Hf O Hf O Hf Hf Hf Hf O O Hf Sm La O O O O La La Sm La O O O O La La O O O O", "tags": "10000011001001100010110110111100101010111001000100110000111000100000101021221112222212211222121221111221111112211112122111212222222222111122111111111111111111111111", "positions_angstrom": [[8.36, 9.569, 9.828], [5.124, 1.172, 6.436], [5.323, 3.706, 8.774], [8.865, 1.651, 6.139], [7.66, 2.62, 6.658], [10.136, 1.412, 7.109], [0.624, 2.188, 12.835], [3.914, 0.465, 10.506], [8.237, 4.099, 6.405], [4.528, 6.225, 8.78], [0.275, 8.103, 12.423], [8.641, 9.618, 8.266], [7.549, 8.554, 5.414], [1.21, 5.137, 15.285], [4.905, 1.016, 12.859], [0.167, 6.698, 8.8], [8.772, 8.165, 7.564], [3.753, 8.69, 9.241], [2.924, 9.999, 9.678], [9.89, 0.076, 7.987], [1.771, 4.545, 12.18], [3.156, 0.49, 15.533], [0.75, 8.021, 8.004], [9.578, 7.273, 11.748], [1.85, 8.401, 12.032], [2.434, 0.303, 8.3], [7.231, 8.821, 10.739], [8.134, 8.027, 11.797], [3.058, 5.445, 11.634], [3.308, 4.628, 10.203], [5.025, 7.752, 8.825], [9.002, 6.321, 5.596], [6.113, 1.792, 10.498], [10.246, 2.674, 8.138], [0.814, 3.328, 11.808], [6.013, 2.256, 8.971], [2.545, 9.085, 13.301], [3.163, 4.462, 7.377], [0.238, 3.036, 9.571], [4.308, 5.325, 12.596], [6.262, 9.871, 11.45], [3.552, 1.296, 6.056], [1.809, 5.321, 7.074], [2.509, 6.983, 11.471], [9.44, 5.14, 6.624], [1.423, 5.681, 8.627], [2.34, 0.419, 6.69], [9.076, 5.449, 13.944], [8.935, 7.883, 5.955], [7.305, 10.165, 7.541], [1.802, 9.436, 10.706], [7.85, 4.451, 14.289], [4.047, 4.688, 8.769], [1.264, 8.144, 6.455], [5.156, 1.198, 8.074], [0.493, 4.634, 6.354], [6.282, 7.864, 9.842], [5.277, 0.664, 11.372], [9.992, 3.772, 10.757], [9.471, 5.82, 8.101], [0.996, 1.225, 6.284], [10.416, 8.448, 5.551], [9.244, 5.83, 12.369], [2.024, 6.709, 6.208], [6.22, 2.295, 5.946], [6.49, 9.203, 6.493], [7.465, 2.416, 8.262], [5.609, 8.139, 7.349], [10.1, 7.058, 10.218], [2.268, 9.375, 6.168], [1.516, 2.545, 10.33], [5.518, 10.246, 5.758], [3.761, 5.194, 24.5], [2.433, 7.313, 18.655], [6.246, 10.443, 22.732], [7.721, 3.443, 24.119], [8.799, 6.96, 20.461], [7.681, 8.597, 20.03], [5.01, 5.287, 20.909], [0.996, 3.44, 22.733], [3.763, 8.692, 24.496], [6.243, 3.444, 22.737], [8.968, 3.452, 22.532], [3.764, 1.693, 24.497], [-0.339, 8.678, 20.936], [5.131, 5.194, 23.027], [3.721, 10.445, 22.54], [5.456, 6.993, 18.773], [0.274, 5.459, 16.632], [0.996, 6.94, 22.736], [1.321, 1.688, 24.547], [9.016, 1.695, 24.485], [7.661, 5.332, 20.072], [-0.118, 5.19, 23.018], [5.198, 10.31, 19.05], [6.575, 8.694, 24.548], [1.32, 5.188, 24.548], [2.432, 8.582, 20.85], [4.94, 8.625, 20.94], [7.561, 1.69, 20.606], [9.351, 7.098, 16.731], [-0.115, 8.689, 23.016], [3.717, 6.945, 22.541], [-0.455, 7.169, 18.824], [-0.404, 10.152, 18.898], [4.748, 2.836, 14.705], [6.175, 1.679, 19.05], [7.683, 0.25, 18.462], [9.164, 10.321, 16.962], [-0.114, 1.689, 23.016], [6.576, 1.692, 24.547], [2.469, 3.175, 19.008], [-0.38, 1.667, 20.824], [8.693, 10.407, 20.365], [3.784, 3.704, 20.48], [1.321, 8.691, 24.547], [8.012, 5.663, 17.288], [6.245, 6.943, 22.737], [0.998, 10.441, 22.73], [1.092, 8.7, 19.383], [-0.428, 5.192, 20.886], [-0.157, 1.48, 16.908], [9.014, 5.196, 24.493], [8.731, 3.486, 20.309], [9.016, 8.692, 24.488], [7.722, 6.941, 24.12], [3.716, 3.448, 22.542], [8.968, 6.944, 22.531], [6.574, 5.193, 24.55], [2.466, 3.439, 24.126], [7.722, 10.442, 24.117], [5.133, 1.692, 23.025], [8.972, 10.444, 22.531], [2.468, 10.439, 24.123], [4.608, 1.687, 20.764], [6.381, 5.162, 18.351], [5.103, 3.568, 18.959], [3.797, 6.983, 20.343], [2.468, 6.939, 24.126], [5.134, 8.694, 23.025], [6.232, 8.795, 18.166], [5.339, 4.911, 16.599], [7.506, 3.242, 18.489], [3.775, 10.211, 20.459], [5.588, 4.77, 14.359], [3.848, 3.078, 16.89], [7.962, 8.545, 17.055], [2.05, 6.468, 14.98], [8.995, 6.818, 14.787], [2.294, 10.382, 19.075], [2.77, 1.719, 13.8], [1.032, 5.242, 18.939], [0.828, 1.629, 18.891], [5.797, 0.47, 15.215], [9.992, 3.489, 18.76], [2.577, 5.343, 20.574], [0.136, 8.812, 16.54], [-0.046, 4.648, 14.3], [2.565, 8.678, 15.683], [8.88, 3.237, 16.517], [5.172, 9.014, 16.51], [5.598, 1.642, 17.124], [8.041, 0.891, 15.71], [2.077, 3.782, 15.46]]}, "notes_on_the_results": {"known_limit": "Where our DFT code holds a lanthanide's 4f shell in the core, it uses pslibrary's PAW files with an added f projector. That projector was set by agreement with VASP, so a repeat in VASP isn't wholly independent. "}, "run_times": ["melt and quench of 2 cells with the learned potential PET-MAD, 64 runs (164 atoms): 2,258 to 6,462 s each on 4 vCPUs (AMD EPYC, Intel Xeon).", "r²SCAN relaxation in our DFT code, 128 runs (164 atoms): 135 to 974 s each on 16 vCPUs (AMD EPYC, Intel Xeon).", "HSE06 single point in our DFT code, 4 runs (164 atoms): 419 to 680 s each on 16 vCPUs (AMD EPYC, Intel Xeon)."]}